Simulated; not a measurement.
{"material": "amorphous Si₃N₄ on Si", "family": "amorphous insulators on silicon, germanium and other cubic channels", "design": {"channel": "Si", "host": "Si", "guest": null, "share": 0.2, "nitrogen": 1}, "what": "one periodic stack of amorphous Si₃N₄ and Si(001), with two interfaces", "formula": "N100Si155", "method": "A stack is periodic, with two abrupt interfaces on Si(001), and has no native oxide, interlayer, hydrogen or fixed charge. The insulator has just enough extra anions to take the electrons of the faces' cut bonds. The insulator was melted and quenched between the faces by the learned potential PET-MAD, with every mass set to 25 u, under restraints that keep the channel whole, its back bonds free of anions, the anions apart and the film unpolarised. Then r²SCAN relaxed it for up to about eight steps at one k-point, with the channel's inner planes held, and lined up the two sides by the potentials at their atoms. The insulator's edges are medians over 4 cells of the glass alone, which PET-MAD quenched and r²SCAN relaxed. They are from PBE0 with 1/ε∞ of exact exchange, in one snapshot of PET-MAD's zero-point and 300 K vibrations. The channel's edges are HSE06's at r²SCAN's lattice, with the valence edge raised as spin–orbit coupling raises r²SCAN's. The code is our DFT code, but for the channel's lattice and spin–orbit shift and the glass's ε∞, which are VASP's.", "check_against_measurements": {"summary": "This method failed its check, against internal photoemission from one group on 12 channels and photoemission from seven groups on silicon. Between channels, a change in the insulator's conduction edge over the channel's valence edge was 0.68 eV off (root mean square), where 0.5 was allowed and predicting no change gives 0.70. A change of insulator was 0.69 eV off for electrons, against 0.64, and 0.87 for holes, against 0.92. Without silica, both were about twice as far off as predicting no change. Against internal photoemission, the conduction edges of insulators other than silica lay 0.5 eV too low on silicon, on average, and 0.5 eV too high on germanium. Barriers for holes were 0.7 eV too high on average, and Al₂O₃'s and HfO₂'s on silicon 0.9 to 2.3 eV too high. Nine of the alloy channels weren't compared, SiGe among them. The channel's gap, which the barrier for electrons subtracts, is unchecked, as are the density, the permittivity and the bonds.", "properties": {}}, "caveats": ["The potential feels no long-range field, and it sets where the ions near the interface end up, and so the interface's dipole. Melting eight pairs again in r²SCAN moved their mean barriers by up to 0.7 eV, and the standard errors leave that out.", "A stack has a gap if r²SCAN gives it over 0.3 eV at its one k-point. The others are averaged in, and the mean is unsound if they are the majority.", "By our own rule, a cell is partly crystallised if its cations' strongest Bragg peak is over half a perfect crystal's. Glassy ones have 0.15 to 0.4 of it, and some lie between.", "The hybrid's gaps of these glasses can miss those of real films by about 2 eV either way. Silica's is 9.9 eV against a measured 8.9 (Afanas'ev and Stesmans, 2000)."], "this_stack": {"electron_barrier_ev": 1.014, "hole_barrier_ev": 2.524, "r2scan_gap_at_one_k_point_ev": 0.583}, "mean_of_all_stacks": {"electron_barrier_ev": null, "hole_barrier_ev": null, "percent_with_a_gap": 20.0}, "partly_crystallised": false, "strongest_bragg_peak_of_the_cations": 0.209, "mean_atom_of_the_channel_faces": {"bonds_to_insulator_anions": 2.0, "bonds_to_insulator_cations": 0.25, "bonds_along_the_face": 0.0, "share_with_under_four_bonds": 0.0}, "largest_force_left_ev_angstrom": 0.155, "quench_ps": 14.1, "structure_from_learned_potential": {"lattice_angstrom": [[10.88, 0.0, 0.0], [0.0, 10.88, 0.0], [0.0, 0.0, 31.242]], "sites_fractional": [["Si", 0.9542, 0.949, 0.4506], ["Si", 0.233, 0.2853, 0.4425], ["Si", 0.0601, 0.5621, 0.439], ["Si", 0.2834, 0.7353, 0.4409], ["Si", 0.5207, 0.0345, 0.4393], ["Si", 0.7544, 0.2356, 0.4424], ["Si", 0.4727, 0.4624, 0.434], ["Si", 0.7525, 0.7703, 0.4268], ["Si", 0.1277, 0.3978, 0.3917], ["Si", 0.357, 0.1321, 0.399], ["Si", 0.1316, 0.8721, 0.4006], ["Si", 0.3842, 0.6175, 0.3896], ["Si", 0.6374, 0.3708, 0.3951], ["Si", 0.8827, 0.1141, 0.397], ["Si", 0.6192, 0.894, 0.3888], ["Si", 0.8902, 0.6358, 0.3916], ["Si", 0.0008, 0.2524, 0.3521], ["Si", 0.2469, 0.9997, 0.3521], ["Si", 0.0117, 0.7594, 0.3488], ["Si", 0.2541, 0.5046, 0.3458], ["Si", 0.4982, 0.2488, 0.352], ["Si", 0.7553, 0.0094, 0.3476], ["Si", 0.5028, 0.7535, 0.3483], ["Si", 0.7566, 0.5028, 0.3506], ["Si", 0.125, 0.125, 0.3047], ["Si", 0.375, 0.375, 0.3047], ["Si", 0.125, 0.625, 0.3047], ["Si", 0.375, 0.875, 0.3047], ["Si", 0.625, 0.125, 0.3047], ["Si", 0.875, 0.375, 0.3047], ["Si", 0.625, 0.625, 0.3047], ["Si", 0.875, 0.875, 0.3047], ["Si", 0.0, 0.0, 0.2612], ["Si", 0.25, 0.25, 0.2612], ["Si", 0.0, 0.5, 0.2612], ["Si", 0.25, 0.75, 0.2612], ["Si", 0.5, 0.0, 0.2612], ["Si", 0.75, 0.25, 0.2612], ["Si", 0.5, 0.5, 0.2612], ["Si", 0.75, 0.75, 0.2612], ["Si", 0.125, 0.375, 0.2176], ["Si", 0.375, 0.125, 0.2176], ["Si", 0.125, 0.875, 0.2176], ["Si", 0.375, 0.625, 0.2176], ["Si", 0.625, 0.375, 0.2176], ["Si", 0.875, 0.125, 0.2176], ["Si", 0.625, 0.875, 0.2176], ["Si", 0.875, 0.625, 0.2176], ["Si", 0.0, 0.25, 0.1741], ["Si", 0.25, 0.0, 0.1741], ["Si", 0.0, 0.75, 0.1741], ["Si", 0.25, 0.5, 0.1741], ["Si", 0.5, 0.25, 0.1741], ["Si", 0.75, 0.0, 0.1741], ["Si", 0.5, 0.75, 0.1741], ["Si", 0.75, 0.5, 0.1741], ["Si", 0.125, 0.125, 0.1306], ["Si", 0.375, 0.375, 0.1306], ["Si", 0.125, 0.625, 0.1306], ["Si", 0.375, 0.875, 0.1306], ["Si", 0.625, 0.125, 0.1306], ["Si", 0.875, 0.375, 0.1306], ["Si", 0.625, 0.625, 0.1306], ["Si", 0.875, 0.875, 0.1306], ["Si", 0.9991, 0.0002, 0.0858], ["Si", 0.2453, 0.2584, 0.0875], ["Si", 0.0121, 0.4857, 0.0872], ["Si", 0.2497, 0.7521, 0.0896], ["Si", 0.512, 0.989, 0.0893], ["Si", 0.7572, 0.247, 0.0863], ["Si", 0.4986, 0.4976, 0.0846], ["Si", 0.7539, 0.7435, 0.0895], ["Si", 0.13, 0.3683, 0.0347], ["Si", 0.387, 0.1329, 0.0562], ["Si", 0.1381, 0.8851, 0.0459], ["Si", 0.3549, 0.6209, 0.0444], ["Si", 0.6404, 0.3793, 0.0431], ["Si", 0.8668, 0.1087, 0.0389], ["Si", 0.6325, 0.8561, 0.0436], ["Si", 0.8817, 0.6161, 0.0517], ["Si", 0.9743, 0.2485, 0.9962], ["Si", 0.286, 0.0082, 0.0082], ["Si", 0.0073, 0.7478, 0.0142], ["Si", 0.211, 0.5435, 0.9912], ["Si", 0.5293, 0.2241, 0.0097], ["Si", 0.7268, 0.9905, 0.9939], ["Si", 0.4668, 0.7638, 0.0072], ["Si", 0.7886, 0.4891, 0.9996], ["Si", 0.0764, 0.1368, 0.5095], ["N", 0.8757, 0.0943, 0.6957], ["Si", 0.3971, 0.8056, 0.9185], ["Si", 0.338, 0.0426, 0.6995], ["N", 0.9841, 0.2167, 0.9385], ["Si", 0.7714, 0.3254, 0.8418], ["N", 0.4967, 0.0748, 0.82], ["Si", 0.1802, 0.8444, 0.7926], ["N", 0.4812, 0.5963, 0.8035], ["N", 0.8785, 0.8262, 0.8323], ["N", 0.5416, 0.5305, 0.6634], ["Si", 0.5207, 0.4465, 0.7984], ["Si", 0.9306, 0.5813, 0.5224], ["Si", 0.9789, 0.357, 0.5035], ["N", 0.3364, 0.4685, 0.729], ["N", 0.0349, 0.4662, 0.9194], ["N", 0.7966, 0.8674, 0.5533], ["Si", 0.9159, 0.3601, 0.9277], ["N", 0.9482, 0.6529, 0.6904], ["N", 0.2587, 0.9823, 0.7875], ["N", 0.0106, 0.0889, 0.7717], ["N", 0.3604, 0.9215, 0.571], ["Si", 0.9499, 0.4942, 0.6935], ["N", 0.9394, 0.7538, 0.6153], ["Si", 0.6467, 0.9322, 0.901], ["N", 0.4896, 0.6826, 0.7191], ["Si", 0.0327, 0.1114, 0.9027], ["N", 0.2212, 0.8716, 0.5129], ["N", 0.1489, 0.3606, 0.6028], ["N", 0.0732, 0.6297, 0.9828], ["N", 0.2166, 0.4804, 0.8499], ["Si", 0.3846, 0.6983, 0.8287], ["Si", 0.2111, 0.8655, 0.6926], ["Si", 0.4701, 0.0155, 0.9632], ["N", 0.2315, 0.6478, 0.5668], ["Si", 0.7432, 0.0487, 0.6664], ["N", 0.4635, 0.2113, 0.8987], ["Si", 0.905, 0.8567, 0.9364], ["N", 0.6491, 0.7249, 0.4638], ["N", 0.3369, 0.5245, 0.6224], ["N", 0.4689, 0.7055, 0.9563], ["N", 0.2123, 0.7593, 0.6488], ["Si", 0.7165, 0.5343, 0.9022], ["N", 0.4165, 0.6899, 0.8812], ["N", 0.4607, 0.7697, 0.6317], ["Si", 0.7344, 0.9939, 0.5784], ["Si", 0.1664, 0.7191, 0.5198], ["Si", 0.1943, 0.4416, 0.7301], ["N", 0.311, 0.4007, 0.5409], ["Si", 0.5262, 0.718, 0.7695], ["Si", 0.4242, 0.3887, 0.508], ["N", 0.1739, 0.6484, 0.4681], ["Si", 0.6573, 0.0629, 0.8178], ["Si", 0.5827, 0.1312, 0.5089], ["N", 0.9827, 0.5846, 0.827], ["Si", 0.6014, 0.3325, 0.5717], ["N", 0.7668, 0.5748, 0.6093], ["N", 0.1069, 0.8849, 0.8403], ["N", 0.8013, 0.57, 0.95], ["N", 0.9501, 0.4551, 0.554], ["N", 0.3724, 0.351, 0.4566], ["N", 0.8331, 0.0253, 0.622], ["N", 0.5024, 0.5181, 0.4854], ["N", 0.784, 0.6259, 0.5259], ["N", 0.6712, 0.9363, 0.6983], ["N", 0.8391, 0.8471, 0.4647], ["N", 0.9785, 0.2177, 0.5469], ["N", 0.2348, 0.7034, 0.8121], ["Si", 0.4143, 0.9755, 0.7874], ["N", 0.8331, 0.2854, 0.4887], ["Si", 0.2055, 0.9613, 0.5577], ["Si", 0.9956, 0.7951, 0.713], ["Si", 0.5287, 0.1478, 0.638], ["N", 0.9166, 0.3263, 0.8153], ["N", 0.8759, 0.3667, 0.9819], ["Si", 0.1797, 0.1125, 0.7661], ["Si", 0.9676, 0.946, 0.8488], ["N", 0.8801, 0.8679, 0.7385], ["N", 0.1865, 0.0782, 0.895], ["N", 0.9538, 0.7213, 0.9086], ["N", 0.5945, 0.0109, 0.608], ["Si", 0.7374, 0.8142, 0.7225], ["N", 0.0766, 0.9074, 0.584], ["Si", 0.3182, 0.6832, 0.6142], ["Si", 0.7177, 0.4407, 0.7582], ["N", 0.169, 0.2307, 0.808], ["N", 0.4826, 0.0064, 0.4955], ["N", 0.7568, 0.9343, 0.9379], ["Si", 0.6074, 0.0556, 0.725], ["Si", 0.7359, 0.7731, 0.5095], ["Si", 0.97, 0.5983, 0.9417], ["N", 0.4045, 0.0502, 0.6497], ["Si", 0.9456, 0.8219, 0.5641], ["Si", 0.8803, 0.0328, 0.745], ["N", 0.0099, 0.7175, 0.5297], ["N", 0.674, 0.9263, 0.8487], ["N", 0.917, 0.4164, 0.6466], ["Si", 0.2453, 0.4772, 0.5786], ["N", 0.2431, 0.3042, 0.8946], ["Si", 0.4318, 0.5868, 0.9229], ["Si", 0.1892, 0.4496, 0.9036], ["N", 0.1319, 0.8074, 0.7405], ["Si", 0.3838, 0.8892, 0.5143], ["N", 0.7431, 0.657, 0.8633], ["N", 0.7146, 0.1045, 0.5402], ["Si", 0.7266, 0.7882, 0.8257], ["Si", 0.4689, 0.5213, 0.7115], ["Si", 0.0097, 0.1975, 0.8123], ["Si", 0.3022, 0.1698, 0.9145], ["Si", 0.9681, 0.0554, 0.6528], ["Si", 0.6684, 0.6053, 0.5635], ["Si", 0.1434, 0.5777, 0.8159], ["N", 0.4703, 0.3343, 0.9778], ["N", 0.1108, 0.2681, 0.4806], ["N", 0.5864, 0.7272, 0.541], ["N", 0.5133, 0.2942, 0.6174], ["N", 0.4473, 0.8238, 0.8009], ["N", 0.9147, 0.8457, 0.9886], ["Si", 0.5087, 0.2115, 0.8456], ["Si", 0.1047, 0.2161, 0.5836], ["Si", 0.5566, 0.6901, 0.6678], ["N", 0.0006, 0.9526, 0.9077], ["Si", 0.0586, 0.3362, 0.6468], ["N", 0.6729, 0.2001, 0.8461], ["Si", 0.8356, 0.6743, 0.6446], ["N", 0.5348, 0.2739, 0.5262], ["Si", 0.5269, 0.6723, 0.4919], ["N", 0.4608, 0.0223, 0.7379], ["N", 0.0847, 0.4045, 0.696], ["N", 0.7943, 0.3917, 0.8917], ["Si", 0.2641, 0.3304, 0.838], ["N", 0.5563, 0.4837, 0.9111], ["N", 0.758, 0.318, 0.579], ["N", 0.7254, 0.0651, 0.7685], ["N", 0.0511, 0.9116, 0.6726], ["N", 0.4063, 0.9081, 0.9979], ["N", 0.5021, 0.9332, 0.9173], ["N", 0.1081, 0.486, 0.7725], ["N", 0.5657, 0.486, 0.5747], ["N", 0.2392, 0.147, 0.7193], ["N", 0.6323, 0.14, 0.4568], ["Si", 0.849, 0.4413, 0.5964], ["N", 0.0536, 0.1767, 0.6354], ["Si", 0.9041, 0.6875, 0.8579], ["N", 0.9533, 0.1083, 0.8539], ["N", 0.862, 0.4667, 0.7433], ["N", 0.6844, 0.4248, 0.8111], ["Si", 0.5042, 0.34, 0.9277], ["N", 0.5715, 0.4406, 0.7442], ["N", 0.3345, 0.0995, 0.9623], ["Si", 0.8182, 0.2231, 0.5392], ["N", 0.5964, 0.0915, 0.9838], ["N", 0.9796, 0.4983, 0.4788], ["Si", 0.1642, 0.92, 0.8917], ["Si", 0.0778, 0.8162, 0.6276], ["N", 0.1851, 0.116, 0.5516], ["N", 0.0092, 0.0126, 0.4937], ["N", 0.2518, 0.8414, 0.9231], ["Si", 0.4571, 0.9278, 0.6145], ["Si", 0.4797, 0.4568, 0.6203], ["N", 0.629, 0.1555, 0.6819], ["N", 0.2859, 0.5241, 0.9402], ["N", 0.4284, 0.3361, 0.8235], ["N", 0.4015, 0.7645, 0.4796], ["N", 0.6795, 0.7598, 0.7732], ["Si", 0.9591, 0.4638, 0.7896], ["N", 0.7156, 0.7161, 0.6786]]}, "structure_after_r2scan": {"lattice_angstrom": [[10.88, 0.0, 0.0], [0.0, 10.88, 0.0], [0.0, 0.0, 31.242]], "sites_fractional": [["Si", 0.9765, 0.9634, 0.4381], ["Si", 0.2266, 0.2874, 0.4409], ["Si", 0.0447, 0.5583, 0.4374], ["Si", 0.2747, 0.7295, 0.4395], ["Si", 0.5114, 0.0295, 0.4368], ["Si", 0.7462, 0.2296, 0.4405], ["Si", 0.4697, 0.461, 0.4319], ["Si", 0.7458, 0.7779, 0.4273], ["Si", 0.1203, 0.3992, 0.3906], ["Si", 0.3528, 0.1331, 0.3977], ["Si", 0.1401, 0.8698, 0.3952], ["Si", 0.3804, 0.6158, 0.3883], ["Si", 0.6337, 0.369, 0.3939], ["Si", 0.8795, 0.1239, 0.3927], ["Si", 0.6095, 0.8918, 0.3867], ["Si", 0.8809, 0.635, 0.3928], ["Si", 0.0009, 0.2552, 0.3498], ["Si", 0.2508, 0.0009, 0.3498], ["Si", 0.006, 0.7548, 0.349], ["Si", 0.2508, 0.5019, 0.3454], ["Si", 0.4962, 0.2476, 0.3513], ["Si", 0.7524, 0.0057, 0.3476], ["Si", 0.4988, 0.7501, 0.3469], ["Si", 0.755, 0.5009, 0.3503], ["Si", 0.125, 0.125, 0.3047], ["Si", 0.375, 0.375, 0.3047], ["Si", 0.125, 0.625, 0.3047], ["Si", 0.375, 0.875, 0.3047], ["Si", 0.625, 0.125, 0.3047], ["Si", 0.875, 0.375, 0.3047], ["Si", 0.625, 0.625, 0.3047], ["Si", 0.875, 0.875, 0.3047], ["Si", 0.0, 0.0, 0.2612], ["Si", 0.25, 0.25, 0.2612], ["Si", 0.0, 0.5, 0.2612], ["Si", 0.25, 0.75, 0.2612], ["Si", 0.5, 0.0, 0.2612], ["Si", 0.75, 0.25, 0.2612], ["Si", 0.5, 0.5, 0.2612], ["Si", 0.75, 0.75, 0.2612], ["Si", 0.125, 0.375, 0.2176], ["Si", 0.375, 0.125, 0.2176], ["Si", 0.125, 0.875, 0.2176], ["Si", 0.375, 0.625, 0.2176], ["Si", 0.625, 0.375, 0.2176], ["Si", 0.875, 0.125, 0.2176], ["Si", 0.625, 0.875, 0.2176], ["Si", 0.875, 0.625, 0.2176], ["Si", 0.0, 0.25, 0.1741], ["Si", 0.25, 0.0, 0.1741], ["Si", 0.0, 0.75, 0.1741], ["Si", 0.25, 0.5, 0.1741], ["Si", 0.5, 0.25, 0.1741], ["Si", 0.75, 0.0, 0.1741], ["Si", 0.5, 0.75, 0.1741], ["Si", 0.75, 0.5, 0.1741], ["Si", 0.125, 0.125, 0.1306], ["Si", 0.375, 0.375, 0.1306], ["Si", 0.125, 0.625, 0.1306], ["Si", 0.375, 0.875, 0.1306], ["Si", 0.625, 0.125, 0.1306], ["Si", 0.875, 0.375, 0.1306], ["Si", 0.625, 0.625, 0.1306], ["Si", 0.875, 0.875, 0.1306], ["Si", 0.9975, 0.9994, 0.0854], ["Si", 0.2448, 0.2581, 0.0871], ["Si", 0.01, 0.4857, 0.0866], ["Si", 0.25, 0.7515, 0.089], ["Si", 0.5088, 0.9905, 0.0885], ["Si", 0.7569, 0.2472, 0.0858], ["Si", 0.4974, 0.4972, 0.0844], ["Si", 0.7524, 0.7443, 0.0886], ["Si", 0.1258, 0.3654, 0.0334], ["Si", 0.3818, 0.1305, 0.0541], ["Si", 0.1327, 0.8794, 0.0449], ["Si", 0.3516, 0.6172, 0.0429], ["Si", 0.6357, 0.3755, 0.0425], ["Si", 0.8622, 0.105, 0.0373], ["Si", 0.6277, 0.8556, 0.0422], ["Si", 0.8772, 0.6128, 0.0504], ["Si", 0.9686, 0.2452, 0.9947], ["Si", 0.2814, 0.0007, 0.0077], ["Si", 0.0044, 0.7408, 0.0127], ["Si", 0.205, 0.5374, 0.9897], ["Si", 0.5227, 0.2234, 0.0079], ["Si", 0.7165, 0.991, 0.9919], ["Si", 0.4647, 0.7585, 0.0052], ["Si", 0.7826, 0.4837, 0.9986], ["Si", 0.0746, 0.1348, 0.5066], ["N", 0.8615, 0.0833, 0.6946], ["Si", 0.3898, 0.7999, 0.9172], ["Si", 0.3219, 0.0303, 0.6986], ["N", 0.9755, 0.2113, 0.936], ["Si", 0.7572, 0.3152, 0.8408], ["N", 0.4819, 0.0649, 0.8174], ["Si", 0.1654, 0.834, 0.7913], ["N", 0.4641, 0.5852, 0.8008], ["N", 0.8657, 0.8169, 0.8295], ["N", 0.5252, 0.5199, 0.6614], ["Si", 0.5062, 0.4355, 0.7971], ["Si", 0.9159, 0.571, 0.5215], ["Si", 0.9705, 0.3503, 0.5021], ["N", 0.3226, 0.4536, 0.7251], ["N", 0.0231, 0.4615, 0.9157], ["N", 0.7845, 0.8625, 0.5508], ["Si", 0.9057, 0.3546, 0.9259], ["N", 0.9337, 0.6405, 0.6878], ["N", 0.2435, 0.9715, 0.7843], ["N", 0.9956, 0.0797, 0.7697], ["N", 0.3472, 0.9114, 0.5684], ["Si", 0.936, 0.4803, 0.6924], ["N", 0.9228, 0.743, 0.6127], ["Si", 0.6372, 0.9251, 0.8996], ["N", 0.4744, 0.6718, 0.7171], ["Si", 0.0209, 0.1032, 0.901], ["N", 0.2091, 0.8615, 0.5104], ["N", 0.1369, 0.3493, 0.6005], ["N", 0.0682, 0.6241, 0.9795], ["N", 0.2038, 0.471, 0.8477], ["Si", 0.3702, 0.6879, 0.8274], ["Si", 0.1933, 0.8552, 0.6914], ["Si", 0.4623, 0.011, 0.961], ["N", 0.2144, 0.6384, 0.5647], ["Si", 0.7298, 0.0394, 0.666], ["N", 0.447, 0.2041, 0.8963], ["Si", 0.8947, 0.849, 0.9355], ["N", 0.6493, 0.7469, 0.4694], ["N", 0.3223, 0.5139, 0.6193], ["N", 0.4633, 0.6994, 0.9537], ["N", 0.1967, 0.7514, 0.6466], ["Si", 0.7046, 0.5253, 0.901], ["N", 0.4081, 0.6838, 0.8791], ["N", 0.4446, 0.7585, 0.6295], ["Si", 0.7195, 0.989, 0.5775], ["Si", 0.1511, 0.7109, 0.5177], ["Si", 0.1809, 0.428, 0.729], ["N", 0.3008, 0.3969, 0.5376], ["Si", 0.5111, 0.7071, 0.7677], ["Si", 0.4183, 0.3867, 0.5062], ["N", 0.1614, 0.6444, 0.4651], ["Si", 0.6422, 0.0513, 0.8166], ["Si", 0.5728, 0.1241, 0.5064], ["N", 0.9687, 0.5764, 0.8239], ["Si", 0.5879, 0.3169, 0.5706], ["N", 0.7526, 0.5588, 0.6098], ["N", 0.0938, 0.8758, 0.8384], ["N", 0.7917, 0.5617, 0.9477], ["N", 0.9385, 0.445, 0.5528], ["N", 0.367, 0.3537, 0.4539], ["N", 0.8175, 0.018, 0.6207], ["N", 0.502, 0.5165, 0.4831], ["N", 0.7679, 0.6113, 0.5281], ["N", 0.6566, 0.9262, 0.6965], ["N", 0.8581, 0.871, 0.4392], ["N", 0.9691, 0.2067, 0.544], ["N", 0.2205, 0.6926, 0.8094], ["Si", 0.399, 0.9649, 0.7861], ["N", 0.8253, 0.2769, 0.4864], ["Si", 0.1918, 0.9513, 0.5553], ["Si", 0.9793, 0.7824, 0.7119], ["Si", 0.5124, 0.1339, 0.6369], ["N", 0.9008, 0.3154, 0.8129], ["N", 0.8688, 0.3615, 0.9798], ["Si", 0.1641, 0.1026, 0.7645], ["Si", 0.9545, 0.935, 0.8481], ["N", 0.8642, 0.8576, 0.7358], ["N", 0.1753, 0.0699, 0.892], ["N", 0.941, 0.7142, 0.9061], ["N", 0.5769, 0.0018, 0.6048], ["Si", 0.7212, 0.803, 0.721], ["N", 0.0623, 0.8956, 0.5812], ["Si", 0.302, 0.6727, 0.6127], ["Si", 0.7031, 0.4319, 0.757], ["N", 0.1534, 0.2217, 0.8055], ["N", 0.4697, 0.0012, 0.4926], ["N", 0.7487, 0.929, 0.9358], ["Si", 0.5917, 0.0442, 0.7238], ["Si", 0.7077, 0.7557, 0.5198], ["Si", 0.961, 0.5925, 0.9401], ["N", 0.3884, 0.0366, 0.6483], ["Si", 0.9326, 0.8106, 0.5621], ["Si", 0.8643, 0.0217, 0.7443], ["N", 0.9921, 0.7102, 0.5256], ["N", 0.6597, 0.9155, 0.8466], ["N", 0.9058, 0.4022, 0.6449], ["Si", 0.2318, 0.4676, 0.5759], ["N", 0.2274, 0.2952, 0.8927], ["Si", 0.4227, 0.5801, 0.9211], ["Si", 0.178, 0.4422, 0.9022], ["N", 0.1167, 0.7967, 0.7384], ["Si", 0.3709, 0.8841, 0.5121], ["N", 0.7305, 0.6465, 0.8604], ["N", 0.704, 0.0961, 0.5379], ["Si", 0.7133, 0.7778, 0.8243], ["Si", 0.4556, 0.5102, 0.7102], ["Si", 0.9943, 0.1869, 0.811], ["Si", 0.2886, 0.1615, 0.9136], ["Si", 0.9533, 0.0456, 0.6521], ["Si", 0.6525, 0.5836, 0.5655], ["Si", 0.1293, 0.5674, 0.8143], ["N", 0.4589, 0.3285, 0.975], ["N", 0.106, 0.2694, 0.4797], ["N", 0.5691, 0.7089, 0.5441], ["N", 0.496, 0.2793, 0.6153], ["N", 0.4309, 0.8128, 0.798], ["N", 0.9096, 0.8355, 0.9866], ["Si", 0.4935, 0.201, 0.844], ["Si", 0.0928, 0.2044, 0.582], ["Si", 0.5406, 0.6794, 0.6661], ["N", 0.9907, 0.9437, 0.9058], ["Si", 0.0479, 0.3243, 0.6451], ["N", 0.6579, 0.19, 0.8436], ["Si", 0.8213, 0.6627, 0.6437], ["N", 0.5256, 0.2673, 0.5232], ["Si", 0.5194, 0.6704, 0.491], ["N", 0.4447, 0.0106, 0.7359], ["N", 0.0727, 0.3936, 0.6939], ["N", 0.7826, 0.3832, 0.8898], ["Si", 0.2491, 0.3205, 0.8368], ["N", 0.5447, 0.4753, 0.9072], ["N", 0.7458, 0.308, 0.5765], ["N", 0.7092, 0.0528, 0.7666], ["N", 0.0345, 0.9008, 0.6704], ["N", 0.4009, 0.9013, 0.9948], ["N", 0.4915, 0.9286, 0.9145], ["N", 0.094, 0.4756, 0.7704], ["N", 0.5494, 0.469, 0.5735], ["N", 0.2227, 0.1365, 0.7171], ["N", 0.6253, 0.1318, 0.4542], ["Si", 0.8376, 0.4277, 0.5955], ["N", 0.0402, 0.1648, 0.6333], ["Si", 0.8911, 0.6787, 0.8562], ["N", 0.9395, 0.0977, 0.8521], ["N", 0.8481, 0.4545, 0.7413], ["N", 0.6695, 0.4128, 0.8094], ["Si", 0.4933, 0.3318, 0.9256], ["N", 0.5574, 0.43, 0.7424], ["N", 0.323, 0.0902, 0.9604], ["Si", 0.8089, 0.2146, 0.5368], ["N", 0.5888, 0.0917, 0.9794], ["N", 0.9661, 0.4916, 0.4775], ["Si", 0.153, 0.9112, 0.89], ["Si", 0.0611, 0.8063, 0.6258], ["N", 0.1762, 0.1069, 0.5501], ["N", 0.0236, 0.0127, 0.4843], ["N", 0.243, 0.8311, 0.9193], ["Si", 0.4408, 0.9164, 0.6128], ["Si", 0.4632, 0.4424, 0.6194], ["N", 0.6133, 0.1438, 0.6801], ["N", 0.2769, 0.5176, 0.9374], ["N", 0.4124, 0.3238, 0.8204], ["N", 0.3941, 0.7594, 0.4775], ["N", 0.6644, 0.7491, 0.7712], ["Si", 0.9447, 0.4533, 0.7881], ["N", 0.6995, 0.7075, 0.676]]}, "definitions": "The barrier for holes is the channel's valence edge less the insulator's, and that for electrons is the insulator's conduction edge less the channel's. By our own rule, the glass's valence edge passes over one filled level for every 20 anions, which in oxides usually puts it 0.2 to 0.7 eV under the highest, and with nitrogen can put it further. Its conduction edge passes over up to as many empty levels that are spread over fewer than ten atoms.", "notes_on_the_results": {"why_null": "Most of this design's stacks have no gap, so charge can cross their interfaces and pin the line-up. The mean barriers are left null, as are those of each stack with no gap."}, "run_times": ["r²SCAN and HSE06 on the channel's crystal in our DFT code (8 atoms): 26 s on 16 vCPUs (Intel Xeon).", "melt, quench and vibrations of the glass with PET-MAD, 6 runs (133 atoms): 1,193 to 2,616 s each on 4 vCPUs (AMD EPYC, Intel Xeon).", "r²SCAN relaxation of the glass in our DFT code, 4 runs (133 atoms): 79 to 290 s each on 16 vCPUs (AMD EPYC, Intel Xeon).", "levels of the glass in our DFT code, once with HSE06 and twice with dielectric-dependent PBE0, 4 runs (133 atoms): 159 to 554 s each on 16 vCPUs (AMD EPYC).", "r²SCAN relaxation of the glass in our DFT code, with no result, 2 runs: 426 to 489 s each on 16 vCPUs (AMD EPYC, Intel Xeon).", "melt and quench of the insulator on the channel with PET-MAD, 10 runs (255 atoms): 858 to 1,888 s each on 16 vCPUs (AMD EPYC, Intel Xeon).", "r²SCAN relaxation of the stack in our DFT code, 10 runs (255 atoms): 91 to 230 s each on 16 vCPUs (AMD EPYC, Intel Xeon)."]}